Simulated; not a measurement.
{"formula": "BaAl2O4", "space_group": "P6_3", "property": "point defect", "of": {"defect": "Si on Al's site", "site": ["Al", "6c", 0.1552, 0.3311, 0.3181]}, "method": {"name": "r²SCAN supercell at one k-point, searched from several starting structures in PBEsol, corrected for its size, and set against HSE06's band edges", "program": "VASP 6.6.1, with our DFT code for the band edges and the permittivity, and pydefect 0.10.1 for the correction", "known_error": "Twenty donors' levels were 0.15 eV from measured ones on average, but the seven deeper than 0.1 eV were 0.4 off and the worst 1.4; formation energies were 0.5 eV off for Schottky and Frenkel pairs, nearly all in halides, and a like calculation of neutral oxygen vacancies was 0.8 eV off."}, "notes": ["Only the nearest neighbours are listed, so longer bonds may be left out.", "The remaining notes are on the crystal's structure and ground state.", "The gap in r²SCAN is typically 20 to 30% too narrow, by our tests."], "caution": "Some of these results are doubtful; see the notes after them.", "structure": {"cell": {"a": 10.458, "c": 8.789}, "sites": [["Ba", "2a", 0, 0, 0], ["Ba", "6c", 0.0077, 0.5009, 0.0121], ["Al", "2b", "1/3", "2/3", 0.2018], ["Al", "2b", "1/3", "2/3", 0.8009], ["Al", "6c", 0.1539, 0.3281, 0.7048], ["Al", "6c", 0.1552, 0.3311, 0.3181], ["O", "2b", "1/3", "2/3", 1.0013], ["O", "6c", -0.0031, 0.8197, 0.7342], ["O", "6c", -0.0004, 0.3136, 0.8006], ["O", "6c", 0.1112, 0.3212, 0.5114], ["O", "6c", 0.1818, 0.6846, 0.7439], ["O", "6c", 0.1792, 0.5009, 0.2565]], "relaxed_in": "r²SCAN", "starting_structure": "a measured one from the Crystallography Open Database"}, "values": {"stable_charges": null, "transition_levels": null, "formation_energy_with_fermi_level_at_valence_band_top_eV": null, "formation_energy_with_fermi_level_in_mid_gap_eV": null}, "ground_state": {"method": "r²SCAN", "program": "our DFT code", "energy_above_hull_meV_per_atom": 0, "magnetic_order": "none"}, "notes_on_the_results": {"notes": ["Charges from +1 to −1 were calculated, in a supercell of 112 atoms whose images lie 10.5 Å apart. There, at one mean-value k-point, away from Γ, VASP relaxed twelve defect structures with PBEsol, and then, with r²SCAN, the best at each charge that the defect held. A relaxation stops, often at its first step in the second functional, once it is predicted to gain under 4 meV more in the first or 8 meV in the second, and that gain is counted. One that runs out of steps may have up to 50 meV left. The size correction (after Kumagai and Oba) uses a static permittivity of 10.6 to 10.8 by axis. Of three sites it is on the one that is lowest at a charge of +1, by 0.02 and 0.15 eV in PBEsol. Its other charges were started only there, and on another site its levels may differ. Of the four sites that Al has, only three were calculated.", "The band edges are HSE06's, by our DFT code, 5.8 eV apart. Aligned by the mean electrostatic potential, HSE06's valence-band top lies 0.81 eV below r²SCAN's, and its conduction-band bottom 0.26 eV above r²SCAN's, whose gap is 4.74 eV with the supercell's settings. Unless it is said below, a deep level stays put while those edges move, so its depth changes by that edge's shift.", "The defect's levels aren't settled, since at a charge of −1 the whole cell rearranged. Started from the same rearrangement, the perfect supercell gains nothing that matters in PBEsol, so the rearrangement is the defect's own, and reaches too far for this cell.", "The study goes on without counting those runs of the defect, so none of the numbers below is settled. As the Fermi level rises through the gap, the defect's charge goes from +1 to 0. (+1/0) isn't settled: at a charge of 0, the search for a trapped electron found only one that has at most a quarter of its orbital on any one atom, and whose depth this method can't give. It isn't known whether the defect can turn negative.", "At a charge of +1, it has 4 O at 1.63 Å, where Al had 4 O at 1.75 Å.", "Formation energy, not settled: −1.35 eV with the Fermi level in mid-gap (−4.25 eV at the valence-band top and 1.49 eV or less at the conduction-band bottom), under the conditions of growth that favour the defect most, with chemical potentials, counted from the elements at 0 K, of 0.00 eV for Si and −1.10 eV for Al, in equilibrium with elemental Si, solid Ba₂SiO₄ from the Materials Project and solid BaAl₂Si₂O₈ from the Materials Project. Where the energy is below zero, the defect would form until it had moved the Fermi level.", "At a charge of −1 at least one starting structure didn't settle, or rearranged the whole cell, and is left out.", "These further numbers aren't settled. Another state at a charge of −1 isn't counted, since the whole cell rearranged. A state at a charge of 0 isn't counted, since a carrier might trap itself more deeply. If they are counted, then by r²SCAN's own states, at +1, 0 and −1, (+1/−1) lies 0.49 eV below the conduction-band bottom, and (+1/0) lies 0.27 eV inside the conduction band. A carrier in a wide orbital is counted from its band edge there, and moves with it from r²SCAN to HSE06. The energy of an electron in a wide orbital depends on the cell. At its one k-point, the perfect crystal's lowest empty level lies 0.53 eV above the conduction-band bottom. At a charge of 0 the search for a trapped electron found one that is bound by 0.38 eV, but only 13% of it lies on its leading atom. The distortion that traps the electron costs 1.05 eV, so that its light would peak at 4.37 eV."]}, "run_times": {"this_property": ["Our DFT code, r²SCAN single point (56 atoms, 3×3×3 k-mesh): 14 s on 16 vCPUs (AMD EPYC).", "Our DFT code, HSE06 single point with band energies (56 atoms, 12 k-points, bands at 1 k-point): 3.6 min on 32 vCPUs (AMD EPYC).", "Our DFT code, r²SCAN single point with band energies (56 atoms, 36 k-points, bands at 4 k-points): 24 s on 16 vCPUs (AMD EPYC).", "Our DFT code, r²SCAN DFPT Γ-point phonons, permittivity and Born charges with their ground state (56 atoms, 3×3×3 k-mesh, further k-points of its own for the field's response): 6.1 min on 16 vCPUs (AMD EPYC).", "pydefect, finite-size charge corrections, 20 runs: 2 to 9 s each on 4 vCPUs, summing to 79 s.", "Its runs, timed or not, include those on the perfect crystal, and any on an element, but not those behind its hull of competing phases."]}}